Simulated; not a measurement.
{"formula": "Rb4Au2AsP", "space_group": "Amm2", "property": "relaxed structure and formation energy", "method": {"name": "r²SCAN+rVV10", "program": "dft"}, "notes": ["A learned potential took the relaxation's first steps, and DFT finished it. No distortion of lower symmetry was looked for, except any that an order of spins or orbitals brings, so the crystal may be unstable against one.", "The values with spin–orbit coupling rest on a further run, with no atom moved. All the others leave it out.", "The hull is built from a list of measured and predicted phases of these elements, in the same method. Most of those were relaxed by a learned potential and then loosely by DFT, which in a few left the potential's cell as it was.", "In our tests the cohesive energies of 22 transition metals missed by 0.4 eV per atom on average, and a compound carries its elements' errors in proportion.", "A label such as Rb1 counts that element's sites, in the structure's order.", "The formation energy is relative to bcc Rb, fcc Au, grey As and black P (measured enthalpies usually start from red P or else from white P, which lies higher).", "Our list of phases has no other structure of this formula, so none was compared.", "The gap in r²SCAN+rVV10 is typically 20 to 30% too narrow, by our tests."], "structure": {"cell": {"a": 6.332, "b": 10.263, "c": 7.64}, "sites": [["Rb", "4d", 0, 0.1702, 0], ["Rb", "4e", 0.5, 0.1715, 0.2984], ["Au", "4c", 0.2538, 0, 0.6567], ["As", "2a", 0, 0, 0.4044], ["P", "2b", 0.5, 0, 0.8942]], "relaxed_in": "r²SCAN+rVV10", "before_relaxation": {"source": "a calculated one from the Open Quantum Materials Database", "space_group": "Amm2", "cell": {"a": 6.697, "b": 10.449, "c": 7.654}, "sites": [["Rb", "4d", 0, 0.1721, 0], ["Rb", "4e", 0.5, 0.1726, 0.2932], ["Au", "4c", 0.2547, 0, 0.6513], ["As", "2a", 0, 0, 0.4057], ["P", "2b", 0.5, 0, 0.8809]]}}, "values": {"formation_energy_eV_per_atom": -0.57, "energy_above_hull_meV_per_atom": 0, "cohesive_energy_eV_per_atom": 2.76, "band_gap_eV": 1.14, "gap_is_direct": true, "least_direct_gap_eV": 1.14, "density_g_per_cm3": 5.63, "volume_Å3_per_atom": 31.03, "magnetic_order": "none", "formation_energy_with_spin_orbit_eV_per_atom": -0.567, "band_gap_with_spin_orbit_eV": 1.06, "least_direct_gap_with_spin_orbit_eV": 1.06, "dimensions_of_bonding": 3, "is_polar": true, "nearest_neighbours_Å": {"Au–P": 2.39, "Au–As": 2.51, "Rb–P": 3.45, "Rb–As": 3.46}, "neighbours": {"Rb1": "2 As at 3.46 and 3.55 Å, 1 Rb at 3.49 Å, 2 Au at 3.54 Å and 2 P at 3.71 Å [RbAs₂P₂, with angles of 88, 115, 117 and 132°]", "Rb2": "2 P at 3.45 and 3.55 Å, 1 Rb at 3.52 Å, 2 Au at 3.61 Å and 2 As at 3.71 Å [RbP₂As₂, with angles of 87, 115, 117 and 132°]", "Au": "1 P at 2.39 Å and 1 As at 2.51 Å (P–Au–As 179°)", "As": "2 Au at 2.51 Å (80° apart) and 8 Rb (2 at 3.46, 2 at 3.55 and 4 at 3.71 Å)", "P": "2 Au at 2.39 Å (81° apart) and 8 Rb (2 at 3.45, 2 at 3.55 and 4 at 3.71 Å)"}, "shortest_distances_of_other_pairs_Å": {"Au–Au": 3.12}, "lowest_mixture_of_other_formulas": [{"formula": "Rb2AuAs", "space_group": "Cmcm", "share_of_atoms": 0.5, "formation_energy_eV_per_atom": -0.584, "structure_is_by_analogy": true}, {"formula": "Rb2AuP", "space_group": "Cmcm", "share_of_atoms": 0.5, "formation_energy_eV_per_atom": -0.556, "structure_is_by_analogy": true}], "energy_above_that_mixture_meV_per_atom": 0}, "notes_on_the_results": {"notes": ["No moments survive from a start with parallel spins.", "The band gap is direct, at Γ."], "on_the_method": {"known_error": "On compounds with a large volume per atom in our tests, it missed measured formation enthalpies by 0.06 eV per atom and volumes by 1.7% on average. Its competing phases and elements may have used any of our builds. Put on one zero, their energies agreed within 0.13 meV per atom in nine of ten, but about one magnetic run in fifty ended in another state."}}, "run_times": {"relaxation_and_ground_state": ["The learned potential PET-MAD, first guess at the structure, which DFT may not use (8 atoms): 15 s on 4 vCPUs (AMD EPYC).", "r²SCAN+rVV10 single point, 3 runs (8 atoms): from 13 s (36 k-points) to 22 s (150 k-points) on 4 vCPUs (Intel Xeon), summing to 53 s.", "r²SCAN+rVV10 relaxation (8 atoms, 36 k-points, 6 steps): 23 s on 4 vCPUs (Intel Xeon).", "r²SCAN+rVV10 single point with band energies, 2 runs (8 atoms, 36 k-points): 13 s (bands at 4 k-points) and 36 s (bands at 70 k-points) on 4 vCPUs (Intel Xeon).", "r²SCAN+rVV10+SOC single point with band energies (8 atoms, 36 k-points, bands at 8 k-points): 11 s on 16 vCPUs (Intel Xeon).", "Together these used 12 vCPU-minutes."]}}